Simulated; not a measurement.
{"formula": "NiO", "space_group": "Fm-3m", "property": "the optical frequencies, with the atoms that move in each", "method": {"name": "lattice dynamics at Γ, starting from the crystal as relaxed in HSE06+D3", "program": "our DFT code", "run_in": "HSE06+D3", "as_run": ["Our DFT code calculated the vibrations at Γ by perturbation theory in HSE06+D3, for the relaxed crystal, in its magnetic order and averaged over that order's domains."], "in_general": "The harmonic frequencies at the zone centre of the primitive cell are calculated in the ground state's own method and magnetic order, for a metal or an insulator. They leave out the longitudinal shift, anharmonicity and the rest of the zone, so they can't show that a crystal is stable. Against 15 or more crystals' measurements, r²SCAN's and HSE06's highest frequency was typically 2 or 3% off, more if soft. Our DFT code gives the force constants, or VASP the forces on displaced atoms, from which our own scripts take them. The scripts impose the crystal's symmetry and the acoustic sum rule, and find the modes."}, "caution": "Some of these results are doubtful; see the notes after them.", "structure": {"cell": {"a": 4.154}, "sites": [["Ni", "4a", 0, 0, 0], ["O", "4b", 0.5, 0.5, 0.5]], "relaxed_in": "HSE06+D3", "starting_structure": "a measured one from the Crystallography Open Database"}, "values": {"lowest_optical_vibration_at_Γ_in_cm⁻¹": 396, "highest_vibration_at_Γ_without_the_longitudinal_shift_in_cm⁻¹": 396}, "notes_on_the_results": {"notes": ["Our DFT code calculated the vibrations at Γ by perturbation theory in HSE06+D3, for the relaxed crystal, in its magnetic order and averaged over that order's domains.", "Optical vibrations at Γ in cm⁻¹: 396 (×3). Its kinetic energy is 79% O and 21% Ni. In a polar crystal these are the transverse frequencies.", "Each element's frequency in cm⁻¹, if one of its atoms moved in every primitive cell, all in step, with the other atoms held, as a root mean square over sites and directions: Ni 183 and O 351. That leaves out the forces between an atom and its own copies, the nearest 2.9 Å away, so an atom that moved alone could be far faster. The root mean square of all the frequencies at Γ, with the three acoustic ones as zero, is 280 cm⁻¹."], "on_the_method": {"caveats": ["D3's coefficients change steeply with this crystal's size, which may have given it a false cell, energy, modulus or magnetic order."]}}, "run_times": {"this_calculation": ["Our DFT code, HSE06+D3 DFPT Γ-point phonons with their ground state (4 atoms, 500 k-points, spin-polarised): 4.1 min on 16 vCPUs (Intel Xeon)."]}}